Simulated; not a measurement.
{"fragment": "SiICH2CHCH2", "formula": "SiC3H5I", "face": "MnP-type RhSi(011)", "about": "Part of a network of reactions for the thermal atomic layer deposition of RhSi on itself. The slab was cut from the crystal at rev-vdW-DF2's lattice (a = 5.570, b = 3.107, c = 6.393 Å), and is 7.0 Å thick, with its lowest 50% of atoms held and Si outermost. In rev-vdW-DF2 it had the lowest surface energy of 38 endings of 9 low-index faces that aren't polar, each in its smallest cell, at chemical potentials midway between those of the film's equilibria with its two neighbouring solids. In rev-vdW-DF2's tests of this slab with Cl, CO and an adatom, a finer k-mesh than the energies' moved an energy of adsorption by up to 0.02 eV (1.2%), and more held layers by 0.05 eV (3.8%), where the percentages are of those energies' mean size. The film is taken to be this form of the crystal, though it may grow in another, or be amorphous.", "method": "Plane-wave PAW DFT. rev-vdW-DF2 made the structures and vibrations, from starts that learned potentials proposed, and r²SCAN+rVV10, optB88-vdW and RPBE are single points on those structures. optB88-vdW is close kin to rev-vdW-DF2, so their agreement shows little, and RPBE has no dispersion, so it binds large fragments too weakly. A star marks what is adsorbed. Each fragment is alone in its cell on a clean face, where a film that grows is crowded and rough. Energies are electronic, with no zero-point energy unless they say so. The slab is Rh48Si48, with its lowest 48 atoms held, in a cell of 1.58 nm² by 22.5 Å, with a dipole correction. Its k-mesh is 2×2 shifted for structures and 2×2 shifted for energies, which are extrapolated from a Gaussian smearing of 0.2 eV. Each energy had a search for lower electronic states. rev-vdW-DF2's also tested for a magnet, and the other methods have spin only where it found one. Free molecules and solids were relaxed in rev-vdW-DF2 too, in cells and meshes of their own, and each method has one cutoff for them and the slab. Atoms count as bonded within 1.22 times the sum of their covalent radii plus 0.1 Å, and hollows of different stacking aren't told apart. Wavenumbers are with the slab held still, so by the reduced mass the stretch of a bond to one of its atoms is too low, by up to about half where that atom is much the lighter.", "search": "The learned potential PET-MAD relaxed 112 starts, which were made by docking it at random sites. It then tried 96 changes to the lowest. Another learned potential relaxed 144 more starts. DFT relaxed 5 of the proposed structures.", "known_errors": ["Against 9 binding energies of H, O and small molecules on Ru, Rh and Ir, derived from measurements, the mean absolute error was 0.33 eV (29% of the mean size) in rev-vdW-DF2, 0.49 (43%) in r²SCAN+rVV10, 0.33 (29%) in optB88-vdW and 0.29 (25%) in RPBE. In rev-vdW-DF2, all of them were too strong. RPBE's error is mostly that of NH₃ and two alkanes, which it binds too weakly or not at all. In rev-vdW-DF2, 7 differences between them of over 0.2 eV (0.61 on average) were 25% off, and 100% had the right sign. So rev-vdW-DF2 missed our pass mark (0.2 eV and 25%, with differences under 50% off and 85% right in sign). Trends between faces are barely tested. No measured case had a halogen, a precursor or a large ligand, or was on Mo or a compound.", "A random 75 early fragments were searched again, about three times as hard and from another seed. In rev-vdW-DF2 that found a state over 0.1 eV lower (3% of a mean formation energy) in 6 of them, by at most 0.8 eV. The larger ones among them had had about 50 to 65 starts on PET-MAD, where later ones have 112."], "first_starts_that_became_something_else_on_PET-MAD": {"SiCH2CHCH2* + I*": 19, "cyclo[CH(CH2)CH2SiI]*": 7, "[I][Si]12[CH2][CH]1[CH2]2*": 3, "CH2CHCH2* + I* + Si*": 1}, "formation_energy_eV": {"reaction": "3 CH4(g) + SiH4(g) + HI(g) → SiICH2CHCH2* + 6 H2(g)", "rev-vdW-DF2": 0.19, "r²SCAN+rVV10": 0.4, "optB88-vdW": 0.22, "RPBE": 1.9, "range": "1.71 eV, 252% of their mean size (0.21 eV without RPBE)", "signs": "agree"}, "in_rev-vdW-DF2": {"bonded": "C to 1 Si (×2); Si to 2 Rh; I to 1 Si", "bonds_to_the_slab_Å": {"C1–Si(s)": [1.96], "C4–Si(s)": [1.97], "Si9–Rh(s)": [2.32, 2.35], "I10–Si(s)": [2.83]}, "own_bonds_Å": {"C1–C4": 1.57, "C4–C6": 1.54, "C6–Si9": 1.91, "Si9–I10": 2.66}, "bader_charge_e": -0.7, "bader_charges_e": {"C1": -0.61, "C4": -0.56, "C6": -0.66, "Si9": 1.44, "I10": -0.39}, "work_function_eV": {"clean": 4.84, "with_it": 4.54}, "d_band_centre_of_the_bonded_atoms_when_clean_eV": -2.06, "largest_move_of_a_slab_atom_Å": 0.43, "poses_and_their_eV_above_it_on_the_structures_mesh": [["C to 1 Si (×2); Si to 2 Rh; I to 1 Si", 0.0], ["C to 1 Rh; C to 1 Si; Si to 2 Rh; I to 1 Si", 0.02], ["C to 1 Rh; C to 1 Si; Si to 2 Rh; I to 1 Rh", 0.03]], "structure_Å": "C1 0.00 0.00 2.11; H2 0.95 -0.49 2.40; H3 -0.74 -0.26 2.89; C4 0.20 1.56 2.08; H5 1.04 1.82 2.76; C6 -1.05 2.35 2.51; H7 -1.43 2.03 3.49; H8 -0.82 3.43 2.58; Si9 -2.36 2.09 1.15; I10 -4.39 1.16 2.60; Si(s) -0.53 -0.76 0.38; Si(s) 0.70 2.16 0.28; Rh(s) -3.34 3.18 -0.68; Rh(s) -1.42 1.14 -0.74; Si(s) -5.34 2.00 0.08"}, "run_times": ["a search for a fragment's poses with the learned potential PET-MAD (106 atoms): 981 s on 16 vCPUs (Intel Xeon).", "relaxations with a learned potential, and not DFT (106 atoms): 19 s on one shared H100.", "rev-vdW-DF2 relaxation of a slab, 6 runs (96 to 106 atoms): 34 to 471 s each on 16 vCPUs (AMD EPYC, Intel Xeon).", "rev-vdW-DF2 single point on a slab, with a search for lower electronic states, 4 runs (96 to 106 atoms): 20 to 329 s each on 16 vCPUs (AMD EPYC).", "r²SCAN+rVV10 single point on a slab, with a search for lower electronic states, 2 runs (96 to 106 atoms): 98 to 221 s each on 16 vCPUs (AMD EPYC, Intel Xeon).", "optB88-vdW single point on a slab, with a search for lower electronic states, 2 runs (96 to 106 atoms): 34 to 40 s each on 16 vCPUs (AMD EPYC).", "RPBE single point on a slab, with a search for lower electronic states, 2 runs (96 to 106 atoms): 19 to 28 s each on 16 vCPUs (AMD EPYC).", "rev-vdW-DF2 force constants of an adsorbate by finite differences in the DFT code, 2 runs (106 atoms): 585 to 772 s each on 16 vCPUs (AMD EPYC)."]}